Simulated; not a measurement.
{"formula": "YSi2", "space_group": "I4_1/amd", "property": "Bader charges", "method": {"name": "r²SCAN, with Bader's analysis of the density", "program": "our DFT code", "known_error": "In our tests on over 100 crystals, our DFT code's and VASP's mean charges of an element differed by 0.01 e in the median, and by about 0.3 e at most, in perchlorates, where our DFT code's match a calculation with all the electrons."}, "notes": ["A Bader charge is not an oxidation state: in a salt it's usually smaller, and in an alloy it also counts how the atoms share the space.", "Our own script averages the atoms' charges, and gives any maximum of the density on a bond between two like atoms of a non-metal or metalloid to those atoms.", "Electrons between the atoms, as in an electride, count as an atom's unless the density has a maximum there."], "caution": "The crystal's structure or ground state is in some doubt; see the notes after the results.", "structure": {"origin_choice": 2, "cell": {"a": 3.99, "c": 14.439}, "sites": [["Y", "4a", 0, 0.75, 0.125], ["Si", "8e", 0, 0.25, 0.2925]], "relaxed_in": "r²SCAN", "starting_structure": "a calculated one from the Materials Project"}, "values": {"mean_charges_e": {"Y": 1.63, "Si": -0.81}, "mean_basin_volumes_Å3": {"Y": 15.6, "Si": 20.9}}, "ground_state": {"method": "r²SCAN", "program": "our DFT code", "energy_above_hull_meV_per_atom": 78, "magnetic_order": "none"}, "notes_on_the_results": {"notes": ["The remaining notes are on the crystal's structure and ground state.", "Learned potentials relaxed some other structures of this formula and put them higher, and DFT didn't calculate them, so one may still be lower."]}, "run_times": {"this_property": ["Our DFT code, r²SCAN single point with Bader charges (6 atoms, 800 k-points): 8 s on 4 vCPUs (Intel Xeon)."]}}